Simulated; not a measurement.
{"formula": "Pb2LuAl3O8", "space_group": "Pn-3m", "property": "refractive index and optical absorption", "method": {"name": "r²SCAN by independent particles, moved to HSE06's gap, without excitons, local fields, phonons or spin–orbit coupling", "program": "dft", "known_error": "In our tests on 54 crystals with direct gaps over 1.2 eV, it missed the refractive index measured below the gap by 3% on average, while Abbe numbers were about a quarter too high, and absorption near the edge was often only half the measured."}, "notes": ["If p, d or f levels of Pb form a band edge, spin–orbit coupling mixes them, which can brighten a weak or forbidden transition, though not one that parity forbids.", "r²SCAN puts lutetium's filled 4f level too high, so it may form the valence top here or mix into it, where a real crystal's doesn't.", "The onsets share the error of HSE06's gap. In our tests on 56 compounds of Tl, Pb or Bi, HSE06 without spin–orbit coupling missed the measured gap by 0.5 eV on average, and was usually too wide.", "Coordinates of k are in the reciprocal axes of the conventional cell.", "The remaining notes are on the crystal's structure and ground state.", "The gap in r²SCAN is typically 20 to 30% too narrow, by our tests.", "With spin–orbit coupling a gap in r²SCAN is usually too narrow, so it needn't be nearer the real one than the gap without."], "caution": "Some of these results are doubtful; see the notes after them.", "structure": {"origin_choice": 2, "cell": {"a": 9.404}, "sites": [["Pb", "8e", 0.3845, 0.3845, 0.3845], ["Lu", "4b", 0, 0, 0], ["Al", "12f", 0.5, 0.25, 0.75], ["O", "8e", 0.1363, 0.1363, 0.1363], ["O", "24k", 0.0901, 0.0901, 0.7654]], "relaxed_in": "r²SCAN", "starting_structure": "a measured one from the Crystallography Open Database"}, "values": {"refractive_index_at_long_wavelengths": 1.92, "electronic_permittivity": 3.67, "refractive_index_at_589_nm": 1.96, "abbe_number": 28, "onset_of_direct_absorption_at_1_per_μm_eV": 4.41, "onset_above_band_gap_eV": 0.35, "onset_of_direct_absorption_at_10_per_μm_eV": 5.04, "direct_absorption_at_589_nm_per_μm": 0, "efficiency_of_an_ideal_solar_cell_0.5_μm_thick_by_direct_absorption_percent": 0.0}, "ground_state": {"method": "r²SCAN", "program": "dft", "energy_above_hull_meV_per_atom": 54, "magnetic_order": "none"}, "notes_on_the_results": {"notes": ["Every transition is moved up by 0.78 eV, which makes the least direct gap 4.37 eV, as in HSE06. The band gap in HSE06 is 4.06 eV, and without phonons nothing is absorbed between the two.", "The transition across r²SCAN's least direct gap, at a point near k = (0.49, 0.4, 0.39), is weak: its Kane energy 2|p|²/m is 0.17 eV, as a mean over polarisations. That is summed over the 3 transitions within about 0.03 eV of the lowest. The first transition at that point whose mean Kane energy is 1 eV or more lies 0.62 eV higher.", "Up to 11 eV, the mean ε₂, smoothed by 0.1 eV, has peaks of 5.9 at 6.9 eV and 3.8 at 9.5 eV.", "Spin–orbit coupling, which is left out, narrows the least direct gap by 0.48 eV, and may move the onsets by as much.", "The remaining notes are on the crystal's structure and ground state.", "The ground state's band edges weren't searched for again with spin–orbit coupling, so its gap with that may be too wide."]}, "run_times": {"this_property": ["HSE06 single point with band energies (56 atoms, 2×2×2 k-mesh, bands at 1 k-point): 72 s on 32 vCPUs (AMD EPYC).", "r²SCAN single point with independent-particle optics (56 atoms, 3×3×3 k-mesh, 414 bands, k·p interpolation between the k-points): 2.6 min on 4 vCPUs (AMD EPYC).", "r²SCAN single point with independent-particle optics (56 atoms, 3×3×3 k-mesh, 1 k-point for the optics, 118 empty bands): 27 s on 16 vCPUs (AMD EPYC).", "Together these used 56 vCPU-minutes."]}}